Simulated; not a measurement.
{"formula": "Hf2TiRh", "space_group": "P4/mmm", "property": "optical response and colour of a metal", "method": {"name": "r²SCAN", "program": "dft", "known_error": "In our tests on 21 metals, its reflectance near 633 nm missed the measured one by 4 percentage points in the median, but by 19 to 28 in copper, TiN and AuAl₂, and in an earlier test by 38 in VN."}, "notes": ["The spectrum is that of independent particles, without local fields or spin–orbit coupling. The free electrons' damping isn't calculated, but taken as 0.1 eV. The transitions between bands are smeared by 0.1 eV, and their lifetimes, which would smooth peaks and dips, are left out.", "A reflectance is a flat surface's at normal incidence, and the colour is that of its mirror reflection in daylight. They and ε are means over polarisations. The film is free-standing and has that mean ε, and the sunlight is AM1.5G. The sphere is far smaller than the wavelength, and a value for a range is a mean over photon energy.", "These are the figures of the magnetic order that is given, and can change much with that order. The plasma energy and colour can be far off if the moments are false.", "The lowest plasmon is taken as the first energy at which ε₁ rises through zero with an ε₂ under 2, or under 5 if that zero is sharp. The strongest peak of energy loss can lie far higher. Over 8 eV ε₁ often grazes zero, so the plasmon can be many eV wide, and another zero could have counted. Its energy hasn't been tested against measurement.", "The remaining notes are on the crystal's structure and ground state.", "r²SCAN can give a metal moments that are too large, or that the real one lacks, and can choose the wrong order."], "values": {"unscreened_plasma_energy_of_free_electrons_eV": 3.53, "least_unscreened_plasma_energy_over_polarisations_eV": 3.13, "polarisation_of_plasmon_and_onset": "along c", "lowest_plasmon_eV": 12.37, "interband_onset_eV": null, "reflectance_percent": {"450 nm": 47, "550 nm": 57, "633 nm": 62, "650 nm": 62}, "permittivity_at_633_nm": {"ε1": -4.4, "ε2": 26}, "interband_ε2": {"0.5 eV": 46, "0.75 eV": 26, "1 eV": 29, "1.25 eV": 32, "1.5 eV": 31, "2 eV": 24, "3 eV": 11, "5 eV": 12}, "plasmonic_quality_−ε1/ε2_at_633_nm": 0.17, "colour_CIELAB": {"L*": 80, "a*": 0, "b*": 10, "C*": 10}, "sunlight_absorbed_by_an_opaque_piece_percent": 43, "daylight_through_a_10_nm_film_percent": 23, "width_of_hyperbolic_range_eV": 0.0, "absorption_of_a_small_sphere_in_water_um2_per_um3": {"400 to 700 nm": 16, "700 to 1350 nm": 4.0}, "mean_interband_ε2_from_800_to_2500_nm": 31}, "structure": {"cell": {"a": 4.683, "c": 3.337}, "sites": [["Hf", "2e", 0, 0.5, 0.5], ["Ti", "1a", 0, 0, 0], ["Rh", "1c", 0.5, 0.5, 0]], "relaxed_in": "r²SCAN", "starting_structure": "a calculated one from the Alexandria database"}, "ground_state": {"method": "r²SCAN", "program": "dft", "energy_above_hull_meV_per_atom": 45, "magnetic_order": "antiferromagnetic"}, "notes_on_the_results": {"notes": ["The free electrons' plasma energy is 3.53 eV (3.1 across c and 4.2 along c). The plasmon is given for light polarised along c, where the crystal conducts best. That polarisation's ε₁ first rises through zero at 1.03 eV, but with an ε₂ of 34 that is too damped to count as a plasmon. The lowest zero that is sharp, or has little loss, is the plasmon at 12.37 eV.", "For light polarised along c, the ε₂ of the transitions between bands is already over 1 at 0.3 eV, the lowest energy that is looked at, so no onset is given. A clear window, in which it stays under 1 just above the plasmon, is looked for only where the plasmon lies under 5 eV.", "At 633 nm, depending on the polarisation, it reflects 60% across c and 65% along c, a contrast of 5 points.", "The absorption of a small sphere of it in water has no strong, clear peak between 0.5 and 5 eV, but rises to 43 μm² per μm³ by 5 eV. The sphere's plasmon needs ε₁ near −3.5 and a small ε₂.", "From 1.38 eV to 1.89 eV, ε₁ is negative for one polarisation and positive for another, and that is the widest of several such stretches. But to count as hyperbolic it has to be larger in size than ε₂ in both, and no such range is 0.05 eV wide. Within that stretch it comes nearest at 1.68 eV, where ε is 9.4 + 31i across c and −8.3 + 29i along c."]}, "run_times": {"this_property": ["r²SCAN single point with independent-particle optics (8 atoms, 640 k-points, 320-point k-mesh for the optics, 166 bands, k·p interpolation between the k-points, spin-polarised): 3.9 min on 4 vCPUs (Intel Xeon)."]}}